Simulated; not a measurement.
{"formula": "VCr3Pd12", "space_group": "P4/mmm", "property": "Bader charges", "method": {"name": "r²SCAN, with Bader's analysis of the density", "program": "our DFT code", "known_error": "In our tests on over 100 crystals, our DFT code's and VASP's mean charges of an element differed by 0.01 e in the median, and by about 0.3 e at most, in perchlorates, where our DFT code's match a calculation with all the electrons."}, "notes": ["A Bader charge is not an oxidation state: in a salt it's usually smaller, and in an alloy it also counts how the atoms share the space.", "Our own script averages the atoms' charges, and gives any maximum of the density on a bond between two like atoms of a non-metal or metalloid to those atoms.", "Electrons between the atoms, as in an electride, count as an atom's unless the density has a maximum there.", "The remaining notes are on the crystal's structure and ground state.", "r²SCAN can give a metal moments that are too large, or that the real one lacks, and can choose the wrong order."], "values": {"mean_charges_e": {"V": 1.29, "Cr": 1.01, "Pd": -0.36}, "mean_basin_volumes_Å3": {"V": 10.1, "Cr": 10.8, "Pd": 16.1}}, "structure": {"cell": {"a": 3.886, "c": 15.595}, "sites": [["V", "1a", 0, 0, 0], ["Cr", "1b", 0, 0, 0.5], ["Cr", "2g", 0, 0, 0.2502], ["Pd", "1c", 0.5, 0.5, 0], ["Pd", "1d", 0.5, 0.5, 0.5], ["Pd", "2h", 0.5, 0.5, 0.2487], ["Pd", "4i", 0, 0.5, 0.1224], ["Pd", "4i", 0, 0.5, 0.3748]], "relaxed_in": "r²SCAN", "starting_structure": "a calculated one from the Alexandria database"}, "ground_state": {"method": "r²SCAN", "program": "our DFT code", "energy_above_hull_meV_per_atom": 0, "magnetic_order": "antiferromagnetic"}, "run_times": {"this_property": ["Our DFT code, r²SCAN single point with Bader charges (32 atoms, 384 k-points, spin-polarised): 4.7 min on 16 vCPUs (AMD EPYC)."]}}